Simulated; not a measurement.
{"formula": "TmPO4", "space_group": "I4_1/amd", "property": "the elastic constants, and the bulk, shear and Young's moduli", "method": {"name": "small strains, starting from the crystal as relaxed in BEEF-vdW", "program": "VASP 6.6.1", "run_in": "BEEF-vdW", "as_run": ["VASP strained the relaxed crystal, in BEEF-vdW."], "by_quantity": ["bulk modulus: BEEF-vdW, Hill's mean"], "in_general": "The cell is strained slightly along each independent direction, its atoms are relaxed, and the elastic constants are read from the stresses, in the ground state's own method and magnetic order. The moduli are Hill's means for a dense polycrystal at 0 K. They say how a perfect crystal gives at first, and nothing of when it yields or breaks. Our DFT code, VASP or ABINIT gives the forces and stresses, and our own scripts fit the constants to them. Outside our DFT code they also relax the atoms, and they correct VASP's stress for its cutoff.", "caveats": ["Our PAW files hold the 4f electrons of Tm in the core, as those of a trivalent ion, so its 4f moments and levels are left out unless a method treats that shell by name."]}, "notes": ["VASP strained the relaxed crystal, in BEEF-vdW."], "caution": "Some of these results are doubtful; see the notes after them.", "structure": {"origin_choice": 2, "cell": {"a": 6.899, "c": 6.008}, "sites": [["Tm", "4a", 0, 0.75, 0.125], ["P", "4b", 0, 0.25, 0.375], ["O", "16h", 0, 0.075, 0.2132]], "relaxed_in": "BEEF-vdW", "starting_structure": "a measured one from the Crystallography Open Database"}, "values": {"bulk_modulus_in_GPa": 140, "shear_modulus_in_GPa": 67, "Young's_modulus_in_GPa": 174}, "notes_on_the_results": {"notes": ["Elastic constants in GPa (atoms relaxed under strains of about 1%, x along a and y in the plane of a and b): C₁₁ = 259, C₁₂ = 25.8, C₁₃ = 93.7, C₃₃ = 365, C₄₄ = 77.9, C₆₆ = 21.4.", "A polycrystal, by Hill's mean: bulk modulus 140 GPa, shear modulus 67.5 GPa, Young's modulus 174 GPa, Poisson's ratio 0.29. The crystal is so anisotropic that the mean is only a rough guide, since Reuss's and Voigt's bounds put the shear modulus between 54.9 and 80.0 GPa."]}, "run_times": {"this_calculation": ["The learned potential PET-OMat, finite-difference Hessian to precondition DFT's relaxation, 4 runs (12 atoms): 9 to 13 s each on 4 vCPUs (Intel Xeon), summing to 44 s.", "VASP, BEEF-vdW relaxation in a fixed cell for the elastic constants, 4 runs (12 atoms, 5×5×5 k-mesh): from 80 s (2 steps) to 2.7 min (3 steps) on 16 vCPUs, summing to 8.3 min.", "Together these used 2.3 vCPU-hours."]}}